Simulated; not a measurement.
{"formula": "Hg2CdSe3", "space_group": "Cc", "property": "electric field gradients and quadrupole couplings", "method": {"name": "r²SCAN+rVV10", "program": "dft", "known_error": "These runs use's own PAW data, which differ from the ground state's."}, "notes": ["The gradients are for atoms at rest. Vzz is the tensor's principal value of largest size. A coupling is the size of eQVzz/h, for the isotope's tabulated quadrupole moment Q (Stone, IAEA, INDC(NDS)-0833, 2021). A site's number counts its element's sites in the structure's order.", "Spin–orbit coupling is left out, which can move the gradients at and beside Hg. In our tests it moved some heavy elements' by next to nothing, and Bi's in Bi₂Se₃ by over half."], "caution": "Some of these results are doubtful; see the notes after them.", "values": {"sites": {"Hg1": {"Vzz_1e21_V_per_m2": 0.67, "asymmetry": 0.45, "Vzz_axis": "at 24° to its shortest bond (to Se)", "isotope": "201Hg", "quadrupole_coupling_size_MHz": 6.23, "highest_NQR_line_MHz": 3.22}, "Hg2": {"Vzz_1e21_V_per_m2": 0.41, "asymmetry": 0.38, "Vzz_axis": "at 26° to its shortest bond (to Se)", "isotope": "201Hg", "quadrupole_coupling_size_MHz": 3.88, "highest_NQR_line_MHz": 1.98}, "Cd": {"Vzz_1e21_V_per_m2": -0.3, "asymmetry": 0.18}, "Se1": {"Vzz_1e21_V_per_m2": -5.54, "asymmetry": 0.02}, "Se2": {"Vzz_1e21_V_per_m2": -5.37, "asymmetry": 0.97}, "Se3": {"Vzz_1e21_V_per_m2": -5.41, "asymmetry": 0.05}}}, "structure": {"cell": {"a": 7.507, "b": 13.003, "c": 7.514, "beta": 109.53}, "sites": [["Hg", "4a", 0.001, 0.0832, 0.0008], ["Hg", "4a", 0, 0.2505, 0.5], ["Cd", "4a", 0.5001, 0.0833, 0.4993], ["Se", "4a", 0.3737, 0.4163, 0.1246], ["Se", "4a", 0.377, 0.082, 0.1266], ["Se", "4a", 0.3762, 0.249, 0.6243]], "relaxed_in": "r²SCAN+rVV10", "starting_structure": "a calculated one from the Alexandria database"}, "ground_state": {"method": "r²SCAN+rVV10", "program": "dft", "energy_above_hull_meV_per_atom": 20, "magnetic_order": "none"}, "notes_on_the_results": {"notes": ["At Cd, Se1, Se2 and Se3, a coarser mesh of k-points may change the gradient by up to a quarter, or by 0.04 × 10²¹ V/m² where it is small.", "We haven't compared a gradient at Hg1 and Hg2 with measurement, so the known error doesn't cover it.", "Where the asymmetry is near 1, Vzz's sign and axis say little.", "The remaining notes are on the crystal's structure and ground state.", "The ground state's bands, in r²SCAN+rVV10, touch or overlap only slightly, and that functional can close a real gap."]}, "run_times": {"this_property": ["r²SCAN+rVV10 single point with electric field gradients (12 atoms, 576 k-points): 3.6 min on 16 vCPUs (Intel Xeon).", "r²SCAN+rVV10 single point with electric field gradients on a coarser k-mesh as a check (12 atoms, 294 k-points): 2.5 min on 4 vCPUs (Intel Xeon).", "Together these used 68 vCPU-minutes."]}}